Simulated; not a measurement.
{"formula": "Al2Te3", "space_group": "Cc", "property": "spin–orbit splittings at the band edges", "method": {"name": "r²SCAN with spin–orbit coupling", "program": "dft", "known_error": "In our tests on 11 semiconductors with no atom heavier than tellurium, r²SCAN's split-off energies were typically 5% under the measured ones (in Carrier and Wei, arXiv:cond-mat/0403409), while its gaps are usually too narrow, and its spin splittings have had only one test against measurement (Sakano et al., arXiv:1205.3005)."}, "notes": ["The bands, and so the gap, were made self-consistent with spin–orbit coupling, with no atom moved.", "Coordinates of k are in the reciprocal axes of the conventional cell.", "The remaining notes are on the crystal's structure and ground state.", "The gap in r²SCAN+rVV10 is typically 20 to 30% too narrow, by our tests.", "With spin–orbit coupling a gap in r²SCAN+rVV10 is usually too narrow, so it needn't be nearer the real one than the gap without."], "caution": "Some of these results are doubtful; see the notes after them.", "structure": {"cell": {"a": 7.265, "b": 12.728, "c": 7.241, "beta": 108.63}, "sites": [["Al", "4a", 0, 0.0856, 0], ["Al", "4a", 0.0299, 0.2511, 0.5024], ["Te", "4a", 0.1306, 0.4175, 0.3615], ["Te", "4a", 0.1416, 0.2595, 0.89], ["Te", "4a", 0.1654, 0.0783, 0.3856]], "relaxed_in": "r²SCAN+rVV10", "starting_structure": "a calculated one from the Alexandria database"}, "values": {"r²SCAN_gap_without_the_coupling_eV": 1.82, "r²SCAN_gap_with_the_coupling_eV": 1.68, "valence_top_at": "near k = (0, 0.04, 0)", "conduction_bottom_at": "zone-boundary point k = (0, 1, 0)", "valence_spin_splitting_meV": 7, "valence_spin_splitting_coefficient_α_eV_Å": 0.17, "conduction_spin_splitting_meV": 0, "conduction_spin_splitting_coefficient_α_eV_Å": 0.23}, "measured": ["Measured on Al2Te3 (phase not stated): band gap 2.4 eV.", "Measured on Al2Te3 (phase not stated): band gap 2.5 eV."], "ground_state": {"method": "r²SCAN+rVV10", "program": "dft", "energy_above_hull_meV_per_atom": 0, "magnetic_order": "none"}, "notes_on_the_results": {"notes": ["Without the coupling, the valence edge at Γ has three levels within 510 meV. With it, the second pair of levels there lies 246 meV lower than the first, and the third 753 meV lower. The closest fit to one threefold level has a split-off energy of 503 meV. That doesn't count as a value, since levels so far apart may be unrelated, and fit by chance.", "Without the coupling, the conduction edge isn't a threefold level that lies clear of the other bands, so it gets no split-off energy.", "Spins at the valence edge: the band's two branches lie 7.1 meV apart. The edge lies 0.021 Å⁻¹ from Γ, where time reversal makes them meet, and under 1 meV higher than the band there. Near Γ they part by 2αk, with a linear coefficient α of 0.17 eV Å along [0 1 0], 0.11 along [1 0 2], and next to nothing at right angles to both. The spins mix Rashba's pattern with Dresselhaus's. Their component along any one axis makes up at most 82% of their squared length, with each direction of k weighted by its splitting squared. But the spin–orbit field that splits the branches keeps less to one axis than the spins do, since they follow it more fully along some axes than along others. The field's share, which is the largest α² over the sum of α² along α's three principal axes, is 72%, and counts as the overall share. Rashba's pattern makes up 31% of the spins' squared length, with the same weights.", "Spins at the conduction edge: the band's two branches lie within 1 meV of each other. Near the zone-boundary point k = (0, 1, 0) they part by 2αk, with a linear coefficient α of 0.23 eV Å along [1 0 1] and next to nothing across it. The spins keep mostly to one axis, along [0 1 0]. Their component along it makes up 97% of their squared length, with each direction of k weighted by its splitting squared. Rashba's pattern makes up 67% of the spins' squared length, with the same weights."]}, "run_times": {"this_property": ["r²SCAN single point, 2 runs (10 atoms): 10 s (36 k-points) and 24 s (5×5×5 k-mesh) on 4 vCPUs (AMD EPYC).", "r²SCAN single point with band energies (10 atoms, 36 k-points, bands at 79 k-points): 15 s on 16 vCPUs (AMD EPYC).", "r²SCAN single point with band energies (10 atoms, 36 k-points, bands at 33 k-points): 23 s on 4 vCPUs (AMD EPYC).", "r²SCAN+SOC single point with band energies (10 atoms, 36 k-points, with a search for the band edges over many further k-points): 40 s on 16 vCPUs (AMD EPYC).", "Together these used 18 vCPU-minutes."]}}